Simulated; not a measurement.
{"formula": "AcCl3", "space_group": "P6_3/m", "property": "surface energy and band edges", "of": {"face": "(1 2 -3 0)", "termination": "Cl, with Cl at 1.28 Å, Ac at 1.93 Å and 2 Cl at 2.34 Å beneath it as cut"}, "method": {"name": "r²SCAN+rVV10 on a slab, with HSE06 for the band edges that are marked so", "program": "dft", "known_error": "In our tests on ten faces, ionisation energies were on average 0.4 eV off in HSE06 and 0.8 in r²SCAN, and up to 1.1 and 1.7 too low (MgO), and seven faces' affinities 0.3 and 0.4 eV off on average, and up to 0.9 and 1.2; the surface energy is untested."}, "notes": ["The band edges are the crystal's own, and leave out the face's states in the gap.", "The cut isn't flat, but goes round some atoms.", "The cut breaks 6.5 Ac–Cl (3.02 Å) bonds per nm², for the two new faces together.", "The slab is bare and stoichiometric. A learned potential (PET-OMat) chose its cut and starting positions, from which r²SCAN+rVV10 relaxed it, with its middle held. A reconstruction may have been missed.", "The values leave out spin–orbit coupling.", "The remaining notes are on the crystal's structure and ground state.", "The gap of a halide in r²SCAN+rVV10 is typically 25 to 35% too narrow, by our tests."], "caution": "The crystal's structure or ground state is in some doubt; see the notes after the results.", "values": {"surface_energy_J_per_m2": 0.34, "ionisation_energy_eV": 8.16, "electron_affinity_eV": 2.61, "ionisation_energy_hse06_eV": 8.72, "electron_affinity_hse06_eV": 2.35, "gap_at_face_eV": 5.32, "filled_surface_states_above_valence_top_eV": 0.23, "tensile_surface_stress_averaged_over_directions_N_per_m": 0.6, "outer_atoms_move_out_from_slab_middle_A": {"Cl": -0.03}}, "structure": {"cell": {"a": 7.615, "c": 4.553}, "sites": [["Ac", "2c", "1/3", "2/3", 0.25], ["Cl", "6h", 0.3861, 0.0867, 0.25]], "relaxed_in": "r²SCAN+rVV10", "starting_structure": "a measured one from the Crystallography Open Database", "slab": {"atoms": 64, "thickness_A": 19.9, "surface_cell": {"a": 4.55, "b": 20.15, "gamma": 90.0}}}, "ground_state": {"method": "r²SCAN+rVV10", "program": "dft", "energy_above_hull_meV_per_atom": 0, "magnetic_order": "none"}, "notes_on_the_results": {"notes": ["The remaining notes are on the crystal's structure and ground state.", "Learned potentials relaxed some other structures of this formula and put them higher, and DFT didn't calculate them, so one may still be lower."]}, "run_times": {"this_property": ["The learned potential PET-OMat, first guess at the structure, which DFT may not use (8 atoms): 6 s on 4 vCPUs (Intel Xeon).", "The learned potential PET-OMat, screening and relaxations of candidate slabs, 3 runs (at most 128 atoms): from 48 s (1 face) to 2.6 min (14 faces) on 16 vCPUs, summing to 4.5 min.", "r²SCAN+rVV10 relaxation in a fixed cell, 6 runs (cell with vacuum): from 56 s (24 atoms, 12 k-points, 2 steps) to 8.6 min (64 atoms, 4 k-points, 4 steps) on 16 vCPUs (AMD EPYC), summing to 22 min.", "r²SCAN+rVV10 single point, 5 runs: from 21 s (8 atoms, 60 k-points) to 58 s (16 atoms, 15 k-points, cell with vacuum) on 4 vCPUs (AMD EPYC), summing to 2.9 min.", "r²SCAN+rVV10 single point, 7 runs (cell with vacuum): from 27 s (24 atoms, 15 k-points) to 2.7 min (64 atoms, 5 k-points) on 16 vCPUs (AMD EPYC), summing to 8.8 min.", "r²SCAN+rVV10 single point with band energies, 3 runs (cell with vacuum): from 56 s (24 atoms, 15 k-points, bands at 22 k-points) to 6.5 min (64 atoms, 5 k-points, bands at 13 k-points) on 16 vCPUs (AMD EPYC), summing to 9.7 min.", "r²SCAN+rVV10 single point with band energies, 2 runs (8 atoms, bands at 1 k-point): 15 s (45 k-points) and 17 s (36 k-points) on 4 vCPUs (AMD EPYC).", "HSE06 single point with band energies (8 atoms, 36 k-points, bands at 1 k-point): 32 s on 16 vCPUs (AMD EPYC).", "HSE06 single point, 2 runs (cell with vacuum): 3.3 min (16 atoms, 6 k-points) and 4.0 min (24 atoms, 3 k-points) on 16 vCPUs (AMD EPYC).", "HSE06 single point (40 atoms, 3 k-points, cell with vacuum): 17 min on 32 vCPUs (AMD EPYC).", "Together these used 23 vCPU-hours.", "These runs were for 3 cuts of its faces together."]}}